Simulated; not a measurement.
{"fragment": "SiCl4", "formula": "SiCl4", "covered_by": "CH*, 4 in the cell, or 3.2 a nm²", "face": "tetragonal MoSi₂(112)", "about": "Part of a network of reactions for the thermal atomic layer deposition of MoSi2 on itself. The slab was cut from the crystal at rev-vdW-DF2's lattice (a = 3.215, c = 7.867 Å), and is 8.3 Å thick, with its lowest 57% of atoms held and Si outermost. In rev-vdW-DF2 it had the lowest surface energy of 19 endings of 9 low-index faces that aren't polar, each in its smallest cell, at chemical potentials midway between those of the film's equilibria with its two neighbouring solids. In rev-vdW-DF2's tests of this slab with Cl, CO and an adatom, a finer k-mesh than the energies' moved an energy of adsorption by up to 0.02 eV (1.8%), a wider cell (where the site was the same) by 0.03 eV (2.3%), and more held layers by 0.09 eV (7.4%), where the percentages are of those energies' mean size. Its outer atoms shift off their symmetric places, in patterns that lie within 0.02 eV a cell of one another. The film is taken to be this form of the crystal, though it may grow in another, or be amorphous.", "method": "Plane-wave PAW DFT in our DFT code. rev-vdW-DF2 made the structures and vibrations, from starts that learned potentials proposed, and r²SCAN+rVV10, optB88-vdW and RPBE are single points on those structures. optB88-vdW is close kin to rev-vdW-DF2, so their agreement shows little. RPBE has no dispersion, so it binds large fragments too weakly, to the slab and to each other. A star marks what is adsorbed. Energies are electronic, with no zero-point energy unless they say so. PET-MAD ran with D3 dispersion. The slab is Mo24Si60, with its lowest 48 atoms held, in a cell of 1.24 nm² by 27.5 Å, with a dipole correction. Its k-mesh is 2×2 shifted for structures and 3×3 for energies, which are extrapolated from a Gaussian smearing of 0.2 eV. Each energy had a search for lower electronic states. rev-vdW-DF2's also tested for a magnet, and the other methods have spin only where it found one. In a bond or a structure the slab's atoms are marked (s) and the layer's (l), and z is from the slab's highest atom under the layer alone. Atoms count as bonded within 1.22 times the sum of their covalent radii plus 0.1 Å, and hollows of different stacking aren't told apart. Wavenumbers are with the slab held still, so by the reduced mass the stretch of a bond to one of its atoms is too low, by up to about half where that atom is much the lighter. The layer is held still too, so the stretch of a heavy atom's bond to one of its light atoms can be several times too low. The layer's copies are spectators, and whatever the equation names is added to them. Every structure has that same count, which stay whole on the slab but are arranged anew, and its energy is taken against the layer alone, as its own search arranged it, which needn't be the lowest way. What is added can squeeze the spectators into the rest of a small cell, which can cost more than on a wide face at this coverage. Only a metal atom that is added, bare or in a complex, may bond to spectators, and not if one of its ligands is their like. Any other bond to one counts as another species, and so as another step. Whether such a layer would form, or last at a process's temperature, isn't tested here.", "the_layer_alone_in_rev-vdW-DF2": {"copies_by_their_bonds": {"C to 1 Mo and 2 Si": 4}}, "known_errors": ["Against 9 binding energies of H, O and small molecules on Ru, Rh and Ir, derived from measurements, the mean absolute error was 0.33 eV (29% of the mean size) in rev-vdW-DF2, 0.49 (43%) in r²SCAN+rVV10, 0.33 (29%) in optB88-vdW and 0.29 (25%) in RPBE. In rev-vdW-DF2, all of them were too strong. RPBE's error is mostly that of NH₃ and two alkanes, which it binds too weakly or not at all. In rev-vdW-DF2, 7 differences between them of over 0.2 eV (0.61 on average) were 25% off, and 100% had the right sign. So rev-vdW-DF2 missed our pass mark (0.2 eV and 25%, with differences under 50% off and 85% right in sign). Trends between faces are barely tested. No measured case had a halogen, a precursor or a large ligand, or was on Mo or a compound.", "That check is of clean faces. Among spectators only two values were checked, water's binding among O on Ru and CO's barrier to burning among O on Rh (with 0.44 of a layer, against the measured 0.5), and the mean absolute error was 0.18 eV (20% of the mean size) in rev-vdW-DF2, 0.33 (37%) in r²SCAN+rVV10, 0.18 (21%) in optB88-vdW and 0.27 (30%) in RPBE. These are too few for a pass.", "A lower arrangement may exist. A fragment that is no step's reactant has seldom had such a start.", "Of 161 random states and tops on covered faces, a search twice as long from another seed found one lower by over 0.1 eV for 29 (18%), by 1.12 eV at most, and only a higher one for 25. It found one for 1 of the 2 that had none.", "In 14 random cases with no spin in the narrower cells, VASP's r²SCAN+rVV10 gave the saddles' heights over their two ends within 0.008 eV of this program's on average (1.0% of their mean size), and 0.04 eV at worst."], "search": "The learned potential PET-MAD relaxed 56 starts, and then 32 changes to the lowest. The starts brought the free molecule down onto the layer or into a hole in it, or took its poses from the clean face, so a lower form may lie behind a barrier. Another learned potential relaxed the lowest again. DFT relaxed 5 of the proposed structures.", "reaction": "SiCl4(g) → SiCl4*", "its_energy_eV": {"covered": {"rev-vdW-DF2": -0.46, "r²SCAN+rVV10": -0.5, "optB88-vdW": -0.59, "RPBE": 0.24, "range": "0.83 eV, 185% of their mean size (0.13 eV without RPBE)", "signs": "differ, but only by RPBE's"}, "clean": {"rev-vdW-DF2": -0.41, "r²SCAN+rVV10": -0.42, "optB88-vdW": -0.52, "RPBE": 0.23}}, "rise_from_the_clean_face_eV": {"rev-vdW-DF2": -0.06, "r²SCAN+rVV10": -0.07, "optB88-vdW": -0.07, "RPBE": 0.02, "range": "0.09 eV, of values near zero (0.01 eV without RPBE)", "signs": "too near zero to tell"}, "in_rev-vdW-DF2": {"bonded": "it lies clear of the slab", "bonded_on_the_clean_face": "no bond to the slab", "bonds_to_the_slab_Å": "none, and the nearest contact is 3.52 Å", "own_bonds_Å": {"Cl1–Si2": 2.04, "Si2–Cl3": 2.04, "Si2–Cl4": 2.04, "Si2–Cl5": 2.04}, "bader_charge_e": -0.03, "bader_charges_e": {"Cl1": -0.72, "Si2": 2.86, "Cl3": -0.72, "Cl4": -0.73, "Cl5": -0.72}, "work_function_eV": {"the_layer_alone": 4.19, "with_it": 4.08}, "wavenumbers_cm-1": "7 15 22 33 38 41 139 140 203 206 207 393 574 579 592", "to_the_nearest_spectators_Å": ["Cl5–H(l) 3.41", "Cl1–H(l) 3.56", "Cl1–C(l) 4.20"], "structure_Å": "Cl1 0.00 0.00 3.25; Si2 -1.40 1.43 3.65; Cl3 -1.56 1.68 5.66; Cl4 -0.84 3.19 2.79; Cl5 -3.21 0.84 2.90; H(l) -5.26 3.17 1.48; H(l) 2.46 1.87 1.49; C(l) 1.49 -2.81 0.51"}, "run_times": ["a search for a fragment's layers with the learned potential PET-MAD (120 atoms): 2,987 s on 16 vCPUs (AMD EPYC).", "anneals by molecular dynamics, and relaxations with a learned potential, and not DFT (92 atoms): 129 s on one shared H100.", "relaxations with a learned potential, and not DFT, 2 runs (92 to 97 atoms): 1 to 2 s each on one shared H100.", "rev-vdW-DF2 relaxation of a slab in our DFT code, 10 runs (92 to 97 atoms): 74 to 757 s each on 16 vCPUs (AMD EPYC, Intel Xeon).", "rev-vdW-DF2 single point on a slab in our DFT code, with a search for lower electronic states, 4 runs (92 to 97 atoms): 29 to 742 s each on 16 vCPUs (AMD EPYC).", "a search for a fragment's poses with the learned potential PET-MAD (89 atoms): 481 s on 16 vCPUs (AMD EPYC).", "a search for a fragment's poses among spectators with the learned potential PET-MAD (97 atoms): 229 s on 16 vCPUs (AMD EPYC).", "r²SCAN+rVV10 single point on a slab in our DFT code, with a search for lower electronic states, 2 runs (92 to 97 atoms): 110 to 204 s each on 16 vCPUs (AMD EPYC, Intel Xeon).", "optB88-vdW single point on a slab in our DFT code, with a search for lower electronic states, 2 runs (92 to 97 atoms): 42 to 95 s each on 16 vCPUs (AMD EPYC).", "RPBE single point on a slab in our DFT code, with a search for lower electronic states, 2 runs (92 to 97 atoms): 57 to 59 s each on 16 vCPUs (Intel Xeon).", "rev-vdW-DF2 force constants of an adsorbate by finite differences in our DFT code (97 atoms): 497 s on 16 vCPUs (AMD EPYC)."]}